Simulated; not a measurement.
{"formula": "LaPtSbO6", "space_group": "P312", "property": "Seebeck coefficient against doping and temperature", "of": {"carriers": "electrons"}, "method": {"name": "Boltzmann equation at a constant relaxation time, on r²SCAN's bands with spin–orbit coupling", "program": "The DFT code and BoltzTraP2 26.3.1", "known_error": "In our only tests with gaps over 1 eV in r²SCAN, on three oxides and TiCoSb, whose gaps reach 2.2 eV, it fell short of all 14 measured coefficients, typically by a third."}, "notes": ["BoltzTraP2 interpolated the bands from 69 k-points that symmetry leaves distinct, and misses further points near the edges by about 1 meV.", "Each mass is that of one parabolic band with as many electrons and the same conductivity or Seebeck coefficient.", "The values without an axis are for grains of all orientations side by side.", "While one sign of carrier conducts, the coefficient depends on how the relaxation time changes with energy, and not on its length. The second set of values has scattering in proportion to the density of states, which in doped crystals missed measurements by more, nearly always falling short, and sometimes had the wrong sign.", "Doping only moves the Fermi level in the static crystal's bands, which is crude at 10²¹ per cm³. Phonon drag and polarons are left out, and whether the crystal can be so doped or so heated isn't calculated.", "The remaining notes are on the crystal's structure and ground state.", "In our tests on compounds of Rh, Ir, Pd, Pt or Au with oxygen or a halogen, the gap in r²SCAN was typically 30 to 50% narrower than HSE06's, which may itself be too wide."], "caution": "Some of these results are doubtful; see the notes after them.", "structure": {"cell": {"a": 5.274, "c": 5.214}, "sites": [["La", "1a", 0, 0, 0], ["Pt", "1d", "1/3", "2/3", 0.5], ["Sb", "1f", "2/3", "1/3", 0.5], ["O", "6l", 0.3657, 0.0026, 0.2899]], "relaxed_in": "r²SCAN", "starting_structure": "a calculated one, made by putting other elements into a structure from the Materials Project or the Crystallography Open Database and relaxing it with the learned potential PET-OMat"}, "values": {"net_doping_per_cm3": [1e+18, 1e+19, 1e+20, 1e+21], "seebeck_coefficient_microvolt_per_K": {"300 K": [-664, -467, -280, -136], "600 K": [-781, -582, -386, -198], "900 K": [-819, -621, -423, -226]}, "seebeck_coefficient_with_scattering_by_density_of_states_microvolt_per_K": {"300 K": [-544, -347, -162, -48], "600 K": [-687, -489, -295, -132], "900 K": [-759, -561, -364, -181]}, "seebeck_coefficient_by_axis_microvolt_per_K": {"a": {"300 K": [-661, -464, -277, -134], "600 K": [-778, -580, -383, -196], "900 K": [-817, -619, -421, -224]}, "c": {"300 K": [-691, -494, -309, -155], "600 K": [-800, -601, -404, -211], "900 K": [-832, -634, -436, -238]}}, "conductivity_over_relaxation_time_1e18_per_ohm_m_s": {"300 K": [0.011, 0.11, 1.0, 8.1], "600 K": [0.0074, 0.074, 0.73, 6.6], "900 K": [0.0059, 0.058, 0.58, 5.4]}, "conductivity_over_relaxation_time_by_axis_1e18_per_ohm_m_s": {"a": {"300 K": [0.015, 0.15, 1.4, 11], "600 K": [0.0097, 0.097, 0.96, 8.6], "900 K": [0.0076, 0.076, 0.75, 7.0]}, "c": {"300 K": [0.0034, 0.034, 0.33, 3.1], "600 K": [0.0028, 0.028, 0.28, 2.7], "900 K": [0.0024, 0.024, 0.24, 2.3]}}, "fermi_level_above_the_conduction_band_bottom_eV": {"300 K": [-0.13, -0.07, 0.0, 0.08], "600 K": [-0.34, -0.22, -0.1, 0.04], "900 K": [-0.57, -0.39, -0.21, -0.02]}, "conductivity_mass_in_electron_masses": {"300 K": [2.6, 2.6, 2.7, 3.5], "600 K": [3.8, 3.8, 3.8, 4.2], "900 K": [4.8, 4.8, 4.9, 5.2]}, "seebeck_mass_in_electron_masses": {"300 K": [3.7, 3.8, 4.0, 5.3], "600 K": [4.6, 4.6, 4.6, 4.7], "900 K": [4.2, 4.2, 4.1, 4.0]}, "highest_power_factor_over_relaxation_time_1e10_W_per_m_K2_s": {"300 K": 15, "600 K": 26, "900 K": 28}, "doping_at_that_power_factor_per_cm3": {"300 K": 1e+21, "600 K": 1e+21, "900 K": 1e+21}, "seebeck_coefficient_at_that_power_factor_microvolt_per_K": {"300 K": -136, "600 K": -198, "900 K": -226}, "gap_of_these_bands_eV": 2.69}, "ground_state": {"method": "r²SCAN", "program": "dft", "energy_above_hull_meV_per_atom": 0, "magnetic_order": "none"}, "notes_on_the_results": {"notes": ["The bands have a gap of 2.69 eV, against a gap of 2.82 eV without spin–orbit coupling. r²SCAN puts empty f bands too low and filled ones too high, so these results would be unreliable if the narrow f bands of La lay near a band edge, which this calculation doesn't tell.", "Within 0.3 eV of their bottom, the conduction bands have minima at a point near k = (0.67, −0.33, 0.04) (2 valleys, in one spin–orbit branch) and at a point near k = (0.33, 0.33, 0.31) (2 valleys, in one spin–orbit branch, 0.06 eV higher). Here k is in the reciprocal axes of the conventional cell. Valleys with a barrier of under 15 meV between them count as one. Where the coupling parts the spins, a valley that is named for a point may lie beside it.", "The highest power factor is sought among the dopings of 10¹⁷ to 10²¹ per cm³ that give the coefficient the carriers' own sign, and leave the Fermi level within 0.5 eV of the gap. At 300, 600 and 900 K it is still rising at one of those limits."]}, "run_times": {"this_property": ["r²SCAN+SOC single point with band energies, 2 runs (9 atoms, 81 k-points): 12 s (bands at 44 k-points) and 19 s (bands at 61 k-points) on 16 vCPUs (Intel Xeon).", "BoltzTraP2, band interpolation and Boltzmann transport (9 atoms, 12 bands, 69 irreducible k-points): 6 s on 4 vCPUs (AMD EPYC).", "BoltzTraP2, band interpolation and search for valleys (9 atoms, 12 bands, 69 irreducible k-points): 3 s on 4 vCPUs (AMD EPYC).", "Together these used 8.9 vCPU-minutes."]}}